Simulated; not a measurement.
{"formula": "CaMg2Au4", "space_group": "Immm", "property": "Bader charges", "method": {"name": "r²SCAN, with Bader's analysis of the density", "program": "our DFT code", "known_error": "In our tests on over 100 crystals, our DFT code's and VASP's mean charges of an element differed by 0.01 e in the median, and by about 0.3 e at most, in perchlorates, where our DFT code's match a calculation with all the electrons."}, "notes": ["Sites are numbered by element in the order of the structure's list, and are given only where an element's atoms differ by 0.05 e or more.", "A Bader charge is not an oxidation state: in a salt it's usually smaller, and in an alloy it also counts how the atoms share the space.", "Our own script averages the atoms' charges, and gives any maximum of the density on a bond between two like atoms of a non-metal or metalloid to those atoms.", "Electrons between the atoms, as in an electride, count as an atom's unless the density has a maximum there.", "The values leave out spin–orbit coupling."], "caution": "The crystal's structure or ground state is in some doubt; see the notes after the results.", "structure": {"cell": {"a": 3.437, "b": 4.408, "c": 18.83}, "sites": [["Ca", "2a", 0, 0, 0], ["Mg", "4j", 0.5, 0, 0.3068], ["Au", "4i", 0, 0, 0.4274], ["Au", "4j", 0.5, 0, 0.163]], "relaxed_in": "r²SCAN", "starting_structure": "a calculated one from the Alexandria database"}, "values": {"mean_charges_e": {"Ca": 1.45, "Mg": 1.6, "Au": -1.16}, "charges_of_unlike_sites_e": {"Au1": -0.94, "Au2": -1.38}, "mean_basin_volumes_Å3": {"Ca": 13.4, "Mg": 6.3, "Au": 29.1}}, "ground_state": {"method": "r²SCAN", "program": "our DFT code", "energy_above_hull_meV_per_atom": 50, "magnetic_order": "none"}, "notes_on_the_results": {"notes": ["The remaining notes are on the crystal's structure and ground state.", "Another structure of this formula, one from Alexandria in space group I4/mmm, lies 45 meV per atom below the crystal."]}, "run_times": {"this_property": ["Our DFT code, r²SCAN single point with Bader charges (7 atoms, 640 k-points): 33 s on 4 vCPUs (Intel Xeon)."]}}